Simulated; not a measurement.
{"formula": "Y2RhPt3Ge4", "space_group": "P-4m2", "property": "Bader charges", "method": {"name": "r²SCAN, with Bader's analysis of the density", "program": "our DFT code", "known_error": "In our tests on over 100 crystals, our DFT code's and VASP's mean charges of an element differed by 0.01 e in the median, and by about 0.3 e at most, in perchlorates, where our DFT code's match a calculation with all the electrons."}, "notes": ["Sites are numbered by element in the order of the structure's list, and are given only where an element's atoms differ by 0.05 e or more.", "A Bader charge is not an oxidation state: in a salt it's usually smaller, and in an alloy it also counts how the atoms share the space.", "Our own script averages the atoms' charges, and gives any maximum of the density on a bond between two like atoms of a non-metal or metalloid to those atoms.", "Electrons between the atoms, as in an electride, count as an atom's unless the density has a maximum there.", "The values leave out spin–orbit coupling."], "structure": {"cell": {"a": 4.132, "c": 10.595}, "sites": [["Y", "2g", 0, 0.5, 0.2445], ["Rh", "1a", 0, 0, 0], ["Pt", "1b", 0.5, 0.5, 0], ["Pt", "2g", 0, 0.5, 0.6372], ["Ge", "1c", 0.5, 0.5, 0.5], ["Ge", "1d", 0, 0, 0.5], ["Ge", "2g", 0, 0.5, 0.8663]], "relaxed_in": "r²SCAN", "starting_structure": "a calculated one from the Alexandria database"}, "values": {"mean_charges_e": {"Y": 1.82, "Rh": -0.58, "Pt": -1.32, "Ge": 0.23}, "charges_of_unlike_sites_e": {"Pt1": -1.03, "Pt2": -1.47, "Ge1": 0.34, "Ge2": 0.34, "Ge3": 0.12}, "mean_basin_volumes_Å3": {"Y": 15.4, "Rh": 18.6, "Pt": 23.2, "Ge": 15.4}}, "ground_state": {"method": "r²SCAN", "program": "our DFT code", "energy_above_hull_meV_per_atom": 17, "magnetic_order": "none"}, "run_times": {"this_property": ["Our DFT code, r²SCAN single point with Bader charges (10 atoms, 486 k-points): 38 s on 4 vCPUs (AMD EPYC)."]}}